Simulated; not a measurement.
{"formula": "CdGaF5·7H2O", "space_group": "P-1", "property": "electric field gradients and quadrupole couplings", "method": {"name": "r²SCAN+rVV10", "program": "dft", "known_error": "In our tests on 74 crystals, 83 quadrupole couplings of various elements lay typically 10% from the measured ones, and within 25% four times in five, though small ones can be far off."}, "notes": ["The gradients are for atoms at rest. Vzz is the tensor's principal value of largest size. A coupling is the size of eQVzz/h, for the isotope's tabulated quadrupole moment Q (Stone, IAEA, INDC(NDS)-0833, 2021). A site's number counts its element's sites in the structure's order.", "Our tests had no ²H. Where water or a CH₃, NH₃ or NH₄ group turns, a measured coupling is an average, and can be far smaller.", "The remaining notes are on the crystal's structure and ground state.", "In a crystal of molecules, the gap in r²SCAN+rVV10 was typically 35 to 45% narrower than by G₀W₀ in our tests."], "caution": "Some of these results are doubtful; see the notes after them.", "values": {"sites": {"Cd": {"Vzz_1e21_V_per_m2": 1.49, "asymmetry": 0.68}, "Ga": {"Vzz_1e21_V_per_m2": 1.9, "asymmetry": 0.1, "Vzz_axis": "along its bonds to F and O", "isotope": "69Ga", "quadrupole_coupling_size_MHz": 7.84, "highest_NQR_line_MHz": 3.93}, "O1": {"Vzz_1e21_V_per_m2": -11.8, "asymmetry": 0.84, "isotope": "17O", "quadrupole_coupling_size_MHz": 7.27, "highest_NQR_line_MHz": 1.97}, "O2": {"Vzz_1e21_V_per_m2": -15.4, "asymmetry": 0.6, "isotope": "17O", "quadrupole_coupling_size_MHz": 9.5, "highest_NQR_line_MHz": 2.69}, "O3": {"Vzz_1e21_V_per_m2": -14.3, "asymmetry": 0.65, "isotope": "17O", "quadrupole_coupling_size_MHz": 8.87, "highest_NQR_line_MHz": 2.49}, "O4": {"Vzz_1e21_V_per_m2": -13.9, "asymmetry": 0.69, "isotope": "17O", "quadrupole_coupling_size_MHz": 8.61, "highest_NQR_line_MHz": 2.4}, "O5": {"Vzz_1e21_V_per_m2": -12.2, "asymmetry": 0.8, "isotope": "17O", "quadrupole_coupling_size_MHz": 7.54, "highest_NQR_line_MHz": 2.06}, "O6": {"Vzz_1e21_V_per_m2": -13.7, "asymmetry": 0.56, "isotope": "17O", "quadrupole_coupling_size_MHz": 8.46, "highest_NQR_line_MHz": 2.41}, "O7": {"Vzz_1e21_V_per_m2": -11.9, "asymmetry": 0.8, "isotope": "17O", "quadrupole_coupling_size_MHz": 7.39, "highest_NQR_line_MHz": 2.02}, "H1": {"Vzz_1e21_V_per_m2": 3.36, "asymmetry": 0.1, "isotope": "2H", "quadrupole_coupling_size_MHz": 0.232, "highest_NQR_line_MHz": 0.18}, "H2": {"Vzz_1e21_V_per_m2": 3.24, "asymmetry": 0.11, "isotope": "2H", "quadrupole_coupling_size_MHz": 0.224, "highest_NQR_line_MHz": 0.174}, "H3": {"Vzz_1e21_V_per_m2": 3.19, "asymmetry": 0.13, "isotope": "2H", "quadrupole_coupling_size_MHz": 0.221, "highest_NQR_line_MHz": 0.173}, "H4": {"Vzz_1e21_V_per_m2": 3.78, "asymmetry": 0.14, "isotope": "2H", "quadrupole_coupling_size_MHz": 0.261, "highest_NQR_line_MHz": 0.205}, "H5": {"Vzz_1e21_V_per_m2": 3.6, "asymmetry": 0.13, "isotope": "2H", "quadrupole_coupling_size_MHz": 0.249, "highest_NQR_line_MHz": 0.195}, "H6": {"Vzz_1e21_V_per_m2": 3.29, "asymmetry": 0.14, "isotope": "2H", "quadrupole_coupling_size_MHz": 0.227, "highest_NQR_line_MHz": 0.178}, "H7": {"Vzz_1e21_V_per_m2": 3.45, "asymmetry": 0.15, "isotope": "2H", "quadrupole_coupling_size_MHz": 0.239, "highest_NQR_line_MHz": 0.188}, "H8": {"Vzz_1e21_V_per_m2": 3.4, "asymmetry": 0.15, "isotope": "2H", "quadrupole_coupling_size_MHz": 0.235, "highest_NQR_line_MHz": 0.185}, "H9": {"Vzz_1e21_V_per_m2": 3.16, "asymmetry": 0.13, "isotope": "2H", "quadrupole_coupling_size_MHz": 0.218, "highest_NQR_line_MHz": 0.171}, "H10": {"Vzz_1e21_V_per_m2": 3.31, "asymmetry": 0.11, "isotope": "2H", "quadrupole_coupling_size_MHz": 0.229, "highest_NQR_line_MHz": 0.178}, "H11": {"Vzz_1e21_V_per_m2": 3.27, "asymmetry": 0.12, "isotope": "2H", "quadrupole_coupling_size_MHz": 0.226, "highest_NQR_line_MHz": 0.176}, "H12": {"Vzz_1e21_V_per_m2": 3.83, "asymmetry": 0.12, "isotope": "2H", "quadrupole_coupling_size_MHz": 0.265, "highest_NQR_line_MHz": 0.207}, "H13": {"Vzz_1e21_V_per_m2": 3.29, "asymmetry": 0.11, "isotope": "2H", "quadrupole_coupling_size_MHz": 0.227, "highest_NQR_line_MHz": 0.177}, "H14": {"Vzz_1e21_V_per_m2": 3.34, "asymmetry": 0.12, "isotope": "2H", "quadrupole_coupling_size_MHz": 0.23, "highest_NQR_line_MHz": 0.18}, "F1": {"Vzz_1e21_V_per_m2": 7.21, "asymmetry": 0.02}, "F2": {"Vzz_1e21_V_per_m2": 9.49, "asymmetry": 0.33}, "F3": {"Vzz_1e21_V_per_m2": 7.21, "asymmetry": 0.22}, "F4": {"Vzz_1e21_V_per_m2": 9.56, "asymmetry": 0.33}, "F5": {"Vzz_1e21_V_per_m2": 8.82, "asymmetry": 0.48}}}, "structure": {"cell": {"a": 5.809, "b": 9.279, "c": 9.827, "alpha": 106.4, "beta": 101.6, "gamma": 95.22}, "sites": [["Cd", "2i", 0.0857, 0.3236, 0.254], ["Ga", "2i", 0.4504, 0.1785, 0.7543], ["O", "2i", 0.0222, 0.7562, 0.5613], ["O", "2i", 0.1216, 0.9012, 0.894], ["O", "2i", 0.1529, 0.392, 0.0621], ["O", "2i", 0.2686, 0.5392, 0.4352], ["O", "2i", 0.2761, 0.5885, 0.7947], ["O", "2i", 0.2641, 0.8266, 0.3286], ["O", "2i", 0.4319, 0.23, 0.2961], ["H", "2i", 0.1155, 0.8572, 0.5839], ["H", "2i", 0.1218, 0.2524, 0.5148], ["H", "2i", 0.1085, 0.8294, 0.2677], ["H", "2i", 0.137, 0.9963, 0.8709], ["H", "2i", 0.1779, 0.316, 0.977], ["H", "2i", 0.1813, 0.6213, 0.4741], ["H", "2i", 0.2433, 0.4899, 0.071], ["H", "2i", 0.2402, 0.9166, 0.9852], ["H", "2i", 0.2878, 0.9067, 0.423], ["H", "2i", 0.2985, 0.4837, 0.7484], ["H", "2i", 0.3306, 0.6103, 0.9009], ["H", "2i", 0.412, 0.5907, 0.422], ["H", "2i", 0.4287, 0.1241, 0.2381], ["H", "2i", 0.4538, 0.7089, 0.7347], ["F", "2i", 0.1635, 0.1699, 0.8222], ["F", "2i", 0.289, 0.0159, 0.5869], ["F", "2i", 0.3524, 0.3175, 0.6525], ["F", "2i", 0.4077, 0.6523, 0.0829], ["F", "2i", 0.4345, 0.9509, 0.1419]], "relaxed_in": "r²SCAN+rVV10", "starting_structure": "a measured one from the Crystallography Open Database"}, "ground_state": {"method": "r²SCAN+rVV10", "program": "dft", "energy_above_hull_meV_per_atom": 0, "magnetic_order": "none"}, "notes_on_the_results": {"notes": ["By Löwdin's projections, Ga's p orbital along the axis of Vzz holds 0.38 electrons, and the two across it 0.36 each on average. These counts move charge from anions to cations, so they compare only between sites with like neighbours, and to about 0.03 electron. In our tests an imbalance of under 0.2 electron followed the gradient poorly.", "Where the asymmetry is near 1, Vzz's sign and axis say little."]}, "run_times": {"this_property": ["r²SCAN+rVV10 single point with electric field gradients (56 atoms, 96 k-points): 28 s on 16 vCPUs (AMD EPYC).", "r²SCAN+rVV10 single point (56 atoms, 96 k-points): 28 s on 16 vCPUs (AMD EPYC).", "Together these used 15 vCPU-minutes."]}}